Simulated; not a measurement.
{"formula": "Mg6CrVO8", "space_group": "P4/mmm", "property": "surface energy and work function", "of": {"face": "(0 0 1)", "terminations": ["Mg2O2, with MgVO2 at 2.12 Å beneath it as cut", "MgCrO2, with Mg2O2 at 2.11 Å beneath it as cut"]}, "method": {"name": "r²SCAN on a slab", "program": "dft", "known_error": "In our r²SCAN tests on four faces of Fe and Ni, work functions were 0.25 to 1.0 eV too low, and Fe's mean surface energy matched measurement; other magnets' are untested."}, "notes": ["The slab was started in the crystal's magnetic order, and no other was tried at the face.", "The surface stress is rough: in our test on one face of a metal, it went from 0.8 to 1.9 N/m with the mesh and the thickness.", "The moments are sizes, for each element's outermost atoms, however deep those lie. Each is within a sphere whose radius is about 0.4 of its atom's shortest bond, so a change in that bond at the face changes the value by that alone.", "The cut breaks 16.6 Mg–O (2.11 to 2.12 Å) and 5.5 Cr–O (2.10 to 2.12 Å) bonds per nm², for the two new faces together.", "The slab's two sides differ, so its energy and stress are their means, and any pair of numbers is in the order of the terminations.", "In r²SCAN+U (U = 1 eV on Cr and 1 eV on V) the crystal is a metal. Here it's relaxed and cut without the U, which our slabs keep only for closed shells, or for magnets with a clear gap. The slab's d or f electrons may still have settled in other orbitals than the crystal's, which isn't checked directly.", "The slab's atoms weren't shaken in DFT, so any distortion that orders the orbitals at the face may have been missed. In our tests with a U on six faces whose ions have a choice of orbitals, shaking lowered two surface energies, by 12 and 23%.", "The slab is bare and stoichiometric. A learned potential (PET-OMat) chose its cut and starting positions, from which r²SCAN relaxed it, with its middle held. A reconstruction may have been missed, and no other thickness was tried.", "The remaining notes are on the crystal's structure and ground state.", "Without a U, r²SCAN can turn an insulating oxide or halide with moments into a metal.", "r²SCAN can give a metal moments that are too large, or that the real one lacks, and can choose the wrong order.", "r²SCAN puts the magnetic metals Cr, Fe and Co too low in energy beside many of their compounds, so this crystal's energy above the hull may be too high."], "caution": "Some of these results are doubtful; see the notes after them.", "structure": {"cell": {"a": 4.251, "c": 8.463}, "sites": [["Mg", "1a", 0, 0, 0], ["Mg", "1b", 0, 0, 0.5], ["Mg", "4i", 0, 0.5, 0.2496], ["Cr", "1c", 0.5, 0.5, 0], ["V", "1d", 0.5, 0.5, 0.5], ["O", "2e", 0, 0.5, 0.5], ["O", "2f", 0, 0.5, 0], ["O", "2g", 0, 0, 0.2501], ["O", "2h", 0.5, 0.5, 0.249]], "relaxed_in": "r²SCAN", "starting_structure": "a calculated one from the Materials Project", "slab": {"atoms": 64, "thickness_A": 16.9, "surface_cell": {"a": 6.01, "b": 6.01, "gamma": 90.0}}}, "values": {"mean_surface_energy_J_per_m2": 0.75, "work_function_eV": [1.7, 2.46], "mean_tensile_surface_stress_averaged_over_directions_N_per_m": 5.1, "outer_atoms_move_out_from_slab_middle_A": [{"O": 0.01, "Mg": -0.03}, {"Cr": 0.19, "Mg": -0.03, "O": 0.01}], "moment_within_spheres_of_topmost_atoms_μB": [{"V": 2.17, "Cr": 3.09}, {"V": 2.14, "Cr": 3.19}], "their_moment_within_spheres_in_the_crystal_μB": [{"V": 2.16, "Cr": 3.18}, {"V": 2.16, "Cr": 3.18}]}, "ground_state": {"method": "r²SCAN", "program": "dft", "energy_above_hull_meV_per_atom": 93, "magnetic_order": "antiferromagnetic"}, "notes_on_the_results": {"notes": ["Those differ slightly, which adds to the error of any difference between the runs, and can by itself fail a check.", "The remaining notes are on the crystal's structure and ground state.", "Another structure of this formula, one from the Materials Project in space group P4/mmm too but with its atoms arranged differently, lies 10 meV per atom below the crystal.", "In its magnetic order, a distortion shifts atoms by up to 0.01 Å, which is averaged out in the structure that is given."]}, "run_times": {"this_property": ["The learned potential PET-OMat, first guess at the structure, which DFT may not use (64 atoms): 10 s on 4 vCPUs (AMD EPYC).", "The learned potential PET-OMat, screening and relaxations of candidate slabs, 6 runs: from 8 s (at most 96 atoms) to 3.1 min (at most 200 atoms, 7 faces) on 16 vCPUs (Intel Xeon), summing to 6.6 min.", "r²SCAN relaxation in a fixed cell (64 atoms, 36 k-points, spin-polarised, cell with vacuum, 5 steps): 14 min on 16 vCPUs (Intel Xeon).", "r²SCAN relaxation in a fixed cell (192 atoms, 15 k-points, spin-polarised, cell with vacuum, 6 steps): 3.1 h on 32 vCPUs (Intel Xeon).", "r²SCAN single point (64 atoms, 81 k-points, spin-polarised, cell with vacuum): 8.6 min on 16 vCPUs (Intel Xeon).", "r²SCAN single point (192 atoms, 28 k-points, spin-polarised, cell with vacuum): 55 min on 32 vCPUs (Intel Xeon).", "r²SCAN single point, 5 runs (spin-polarised): from 3.5 min (64 atoms, 324 k-points) to 34 min (192 atoms, 21 k-points, cell with vacuum) on 16 vCPUs (Intel Xeon), summing to 83 min.", "r²SCAN relaxation in a fixed cell, 2 runs (192 atoms, 10 k-points, spin-polarised, cell with vacuum): 26 min (14 steps) and 37 min (16 steps) on 32 vCPUs (Intel Xeon).", "Together these used 192 vCPU-hours.", "These runs were for 4 cuts of its faces together."]}}